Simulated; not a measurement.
{"formula": "Sc2HfP3", "space_group": "C2/m", "property": "Bader charges", "method": {"name": "r²SCAN, with Bader's analysis of the density", "program": "our DFT code", "known_error": "In our tests on over 100 crystals, our DFT code's and VASP's mean charges of an element differed by 0.01 e in the median, and by about 0.3 e at most, in perchlorates, where our DFT code's match a calculation with all the electrons."}, "notes": ["A Bader charge is not an oxidation state: in a salt it's usually smaller, and in an alloy it also counts how the atoms share the space.", "Our own script averages the atoms' charges, and gives any maximum of the density on a bond between two like atoms of a non-metal or metalloid to those atoms.", "Electrons between the atoms, as in an electride, count as an atom's unless the density has a maximum there.", "The values leave out spin–orbit coupling."], "values": {"mean_charges_e": {"Sc": 1.68, "Hf": 1.9, "P": -1.75}, "mean_basin_volumes_Å3": {"Sc": 10.5, "Hf": 13.2, "P": 25.4}}, "structure": {"cell": {"a": 6.461, "b": 11.191, "c": 6.472, "beta": 109.43}, "sites": [["Sc", "2a", 0, 0, 0], ["Sc", "2d", 0, 0.5, 0.5], ["Sc", "4g", 0, 0.3343, 0], ["Hf", "4h", 0, 0.1667, 0.5], ["P", "4i", 0.2472, 0, 0.7475], ["P", "8j", 0.2496, 0.1676, 0.2521]], "relaxed_in": "r²SCAN", "starting_structure": "a calculated one from the Alexandria database"}, "ground_state": {"method": "r²SCAN", "program": "our DFT code", "energy_above_hull_meV_per_atom": 0, "magnetic_order": "none"}, "run_times": {"this_property": ["Our DFT code, r²SCAN single point with Bader charges (12 atoms, 8×8×8 k-mesh): 20 s on 16 vCPUs (AMD EPYC)."]}}